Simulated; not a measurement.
{"formula": "Y5Sc", "space_group": "P-62m", "property": "orbital make-up of the electronic states", "method": {"name": "r²SCAN, with Löwdin's projections of the states", "program": "our DFT code", "known_error": "In our tests on 61 crystals, our DFT code and VASP agreed within 0.05 eV on a centre and 1 point on a share nine times in ten, but another choice of orbitals often changes a share by 10 to 60% of itself, and typically moves a centre by 0.1 eV, or by 0.3 for an early metal's d and 0.7 for a metal's p."}, "notes": ["Our DFT code projects the states on free atoms' orbitals, made orthogonal by Löwdin's method, and our own script averages over energy, so counts and shares are approximate.", "A shell's centre is the mean energy of the middle 80% of its filled states, over all its element's atoms, and its marks are the means around their 10% and 90% points. Its count includes its share of the bonds, so a formally empty shell has one too.", "Energies are from the Fermi level, and states are counted down to −17 eV. A shell may have gaps between its marks, so its centre is a mean and needn't be a level. Weight in a distant band can pull a mark far out, and the centre too.", "Densities of states are of both spins, and are converged to about 5%, except beside narrow peaks and in dips. Those at the Fermi level are averaged over about 0.1 eV, so beside a steep edge they take in its tail.", "The rest of the states lies in shells that aren't named, such as most elements' outer s, or in no orbital, as between the atoms. Most metals' empty p shells aren't projected on, so their neighbours' counts and shares take in part of that weight.", "The d shells of Y and Sc are wide enough to take in part of the neighbours' states, so their weight in the filled states and at the Fermi level can be too high.", "The remaining notes are on the crystal's structure and ground state.", "r²SCAN can give a metal moments that are too large, or that the real one lacks, and can choose the wrong order."], "structure": {"cell": {"a": 6.211, "c": 5.779}, "sites": [["Y", "2c", "1/3", "2/3", 0], ["Y", "3g", 0.3235, 0, 0.5], ["Sc", "1a", 0, 0, 0]], "relaxed_in": "r²SCAN", "starting_structure": "a calculated one from the Open Quantum Materials Database"}, "values": {"filled_shells": {"Y 4d": {"electrons_per_atom": 2.1, "centre_eV": -1.0, "lower_mark_eV": -2.1, "upper_mark_eV": -0.3}, "Sc 3d": {"electrons_per_atom": 1.6, "centre_eV": -0.83, "lower_mark_eV": -1.8, "upper_mark_eV": -0.2}}, "states_at_the_fermi_level_per_eV_per_atom": 0.76, "mean_states_per_eV_per_atom_in_ranges_from_the_fermi_level": {"−1.5 to 0 eV": 1.22, "−0.3 to 0 eV": 0.89, "0 to 0.3 eV": 0.86, "0 to 1.5 eV": 1.56}, "shares_at_the_fermi_level_percent": {"Y 4d": 73, "Sc 3d": 17, "the rest": 10}, "states_at_the_fermi_level_per_eV_per_atom_of_its_element": {"Y 4d": 0.67, "Sc 3d": 0.76}}, "ground_state": {"method": "r²SCAN", "program": "our DFT code", "energy_above_hull_meV_per_atom": 20, "magnetic_order": "ferromagnetic"}, "notes_on_the_results": {"notes": ["Within 1.5 eV of the Fermi level the density of states, per eV and atom and averaged over about 0.1 eV, is highest (2.24) at +1.40 eV. Within 1.5 eV of the Fermi level it is lowest (0.76) at the Fermi level."]}, "run_times": {"this_property": ["Our DFT code, r²SCAN single point with density of states (6 atoms, 294 k-points, 12×12×12 k-mesh for the density of states, spin-polarised): 35 s on 16 vCPUs (AMD EPYC)."]}}